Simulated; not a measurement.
{"formula": "Cs2NaGaCl6", "space_group": "P-3m1", "property": "effective masses", "method": {"name": "r²SCAN+rVV10 without spin–orbit coupling or phonons, as the bare bands' conductivity masses, averaged over each edge's carriers at 300 K", "program": "The DFT code and BoltzTraP2 26.3.1", "known_error": "We have no test on bands as narrow as its holes', whose masses depend strongly on the functional, and whose real carriers often hop as small polarons, while in our tests the electrons' masses of 12 semiconductors were 8% off HSE06's."}, "notes": ["A carrier's mass is the harmonic mean over directions.", "The distance to the next band is the least at one k-point, among the states within 0.1 eV of the edge.", "The remaining notes are on the crystal's structure and ground state.", "The gap of a halide in r²SCAN+rVV10 is typically 25 to 35% too narrow, by our tests."], "caution": "The crystal's structure or ground state is in some doubt; see the notes after the results.", "values": {"electron_mass_mₑ": 0.8, "electron_masses_by_direction_mₑ": {"in the ab plane": 0.62, "along c": 1.9}, "electron_density_of_states_mass_mₑ": 0.84, "effective_density_of_conduction_states_at_300_K_per_cm3": 1.9e+19, "conduction_bottom_at": "Γ", "distance_to_the_next_conduction_band_eV": 2.82, "hole_mass_mₑ": 3.1, "hole_masses_by_direction_mₑ": {"in the ab plane": 2.4, "along c": 7.3}, "hole_density_of_states_mass_mₑ": 3.0, "effective_density_of_valence_states_at_300_K_per_cm3": 1.3e+20, "valence_top_at": "Γ", "distance_to_the_next_valence_band_eV": 0.01}, "structure": {"cell": {"a": 7.149, "c": 6.375}, "sites": [["Cs", "2d", "1/3", "2/3", 0.2546], ["Na", "1a", 0, 0, 0], ["Ga", "1b", 0, 0, 0.5], ["Cl", "6i", 0.1586, 0.8414, 0.714]], "relaxed_in": "r²SCAN+rVV10", "starting_structure": "a calculated one from the Alexandria database"}, "ground_state": {"method": "r²SCAN+rVV10", "program": "dft", "energy_above_hull_meV_per_atom": 21, "magnetic_order": "none"}, "notes_on_the_results": {"notes": ["The remaining notes are on the crystal's structure and ground state.", "Another structure of this formula, one from the Materials Project in space group Fm-3m, lies 15 meV per atom below the crystal."]}, "run_times": {"this_property": ["r²SCAN+rVV10 single point with band energies (10 atoms, 48 k-points, bands at 27 k-points): 11 s on 4 vCPUs (Intel Xeon).", "r²SCAN+rVV10 single point with band energies, 4 runs (10 atoms, 48 k-points): from 9 s (bands at 142 k-points) to 14 s (bands at 320 k-points) on 16 vCPUs (Intel Xeon), summing to 50 s.", "BoltzTraP2, band interpolation and Boltzmann transport (10 atoms, 7 bands, 293 irreducible k-points): 3 s on 4 vCPUs (AMD EPYC).", "Together these used 14 vCPU-minutes."]}}